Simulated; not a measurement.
{"series": "recombinative desorption, as the reaction changes (crystal: Ge; face: (001)-2×1; cover of the other sites: H; site: the two atoms of one dimer; site's atoms: Ge and Sn)", "what_changes": "the reaction", "about": "These values are gathered from the members' own records, and the series may have further members that aren't given here. A pair of members is compared in the methods that have both. The methods disagree on it if two put it in opposite orders, each by more than any stated margin, and it's otherwise too close to tell if one is within that margin. Signs are counted likewise. A percentage is null where the mean size is within the margin. Agreement between methods doesn't show that they're right.", "quantities": [{"quantity": "the barrier from the lowest earlier minimum on the surface to the saddle, in eV", "methods_and_checks": ["Plane-wave PAW DFT on slabs in the DFT code, with no zero-point terms. A learned potential proposed the structures, r²SCAN+rVV10 converged them, and any other method is a single point on those. This sort of step missed our check against measurements. Against 6 measured barriers to the desorption of H₂ from Si, Ge and diamond, and of HCl and HBr from Ge, with zero-point terms added and the lowest of our mechanisms for each, r²SCAN+rVV10 was off by 0.33 eV on average (15% of their mean size), and too high in 4. On the same structures the error was 0.34 eV (15%) in HSE06-D3(BJ), 0.43 eV (19%) in rev-vdW-DF2, 0.49 eV (21%) in RPBE. Of 8 differences over 0.3 eV between those cases, r²SCAN+rVV10 had the right sign in 8, and was off by 0.63 eV (39%) on average. Most of the references rest on desorption peaks with an assumed prefactor, and are uncertain by about 15%. The largest misses, on diamond, are each for one mechanism. RPBE has no dispersion term, so can put a state that dispersion binds, as it does a large adsorbed molecule, far too high. The methods' agreement is therefore also counted without it. A value “on a cluster” is a hybrid's on the slab, corrected to the named method on a cluster that is cut from it, and so isn't independent of that hybrid's."], "members": [{"member": "Br* + H* → HBr(g), at the two atoms of one dimer (Ge–Br and Sn–H)", "note": "The path rises with no saddle."}, {"member": "CH₃* + H* → CH₄(g), at the two atoms of one dimer (Ge–CH₃ and Sn–H)", "note": "Its own record lists a doubt.", "r²SCAN+rVV10": 2.05, "HSE06-D3(BJ)": 2.1, "rev-vdW-DF2": 1.77, "RPBE": 1.82, "ωB97M-V on a cluster": 2.35}, {"member": "Cl* + H* → HCl(g), at the two atoms of one dimer (Ge–Cl and Sn–H)", "r²SCAN+rVV10": 1.54, "HSE06-D3(BJ)": 1.62, "rev-vdW-DF2": 1.28, "RPBE": 1.34, "ωB97M-V on a cluster": 1.87}, {"member": "F* + H* → HF(g), at the two atoms of one dimer (Ge–F and Sn–H)", "r²SCAN+rVV10": 1.67, "HSE06-D3(BJ)": 1.76, "rev-vdW-DF2": 1.43, "RPBE": 1.53, "ωB97M-V on a cluster": 1.93}, {"member": "H* + Br* → HBr(g), at the two atoms of one dimer (Ge–H and Sn–Br)", "note": "The path rises with no saddle."}, {"member": "H* + Cl* → HCl(g), at the two atoms of one dimer (Ge–H and Sn–Cl)", "r²SCAN+rVV10": 1.7, "HSE06-D3(BJ)": 1.71, "rev-vdW-DF2": 1.42, "RPBE": 1.47, "ωB97M-V on a cluster": 1.95}, {"member": "H* + H* → H₂(g), at the two atoms of one dimer (Ge–H and Sn–H)", "note": "Its own record lists a doubt.", "r²SCAN+rVV10": 1.81, "HSE06-D3(BJ)": 1.85, "rev-vdW-DF2": 1.54, "RPBE": 1.59, "ωB97M-V on a cluster": 2.08}, {"member": "I* + H* → HI(g), at the two atoms of one dimer (Ge–I and Sn–H)", "r²SCAN+rVV10": 1.6, "HSE06-D3(BJ)": 1.6, "rev-vdW-DF2": 1.26, "RPBE": 1.26, "ωB97M-V on a cluster": 1.69}], "agreement": {"margin": 0.03, "all methods but RPBE and ωB97M-V on a cluster": {"on_each_member's_sign": {"agree": 6, "disagree": 0}, "on_each_pair's_order": {"agree": 13, "disagree": 0, "too_close_to_tell": 2}}, "all methods": {"on_each_member's_sign": {"agree": 6, "disagree": 0}, "on_each_pair's_order": {"agree": 13, "disagree": 1, "too_close_to_tell": 1}}, "HSE06-D3(BJ) against r²SCAN+rVV10": {"on_each_member's_sign": {"agree": 6, "disagree": 0}, "on_each_pair's_order": {"agree": 13, "disagree": 0, "too_close_to_tell": 2}, "mean_difference": 0.045, "mean_absolute_difference_as_percent_of_the_mean_size": 2.6, "mean_absolute_difference_in_changes_between_members_as_percent_of_their_mean_size": 20.9}, "rev-vdW-DF2 against r²SCAN+rVV10": {"on_each_member's_sign": {"agree": 6, "disagree": 0}, "on_each_pair's_order": {"agree": 13, "disagree": 0, "too_close_to_tell": 2}, "mean_difference": -0.278, "mean_absolute_difference_as_percent_of_the_mean_size": 16.1, "mean_absolute_difference_in_changes_between_members_as_percent_of_their_mean_size": 17.8}, "RPBE against r²SCAN+rVV10": {"on_each_member's_sign": {"agree": 6, "disagree": 0}, "on_each_pair's_order": {"agree": 13, "disagree": 1, "too_close_to_tell": 1}, "mean_difference": -0.227, "mean_absolute_difference_as_percent_of_the_mean_size": 13.1, "mean_absolute_difference_in_changes_between_members_as_percent_of_their_mean_size": 34.3}, "ωB97M-V on a cluster against r²SCAN+rVV10": {"on_each_member's_sign": {"agree": 6, "disagree": 0}, "on_each_pair's_order": {"agree": 13, "disagree": 1, "too_close_to_tell": 1}, "mean_difference": 0.25, "mean_absolute_difference_as_percent_of_the_mean_size": 14.5, "mean_absolute_difference_in_changes_between_members_as_percent_of_their_mean_size": 42.4}}}, {"quantity": "the largest rise on the whole way from the reactants to the products, any desorption included, in eV", "methods_and_checks": ["Plane-wave PAW DFT on slabs in the DFT code, with no zero-point terms. A learned potential proposed the structures, r²SCAN+rVV10 converged them, and any other method is a single point on those. This sort of step missed our check against measurements. Against 6 measured barriers to the desorption of H₂ from Si, Ge and diamond, and of HCl and HBr from Ge, with zero-point terms added and the lowest of our mechanisms for each, r²SCAN+rVV10 was off by 0.33 eV on average (15% of their mean size), and too high in 4. On the same structures the error was 0.34 eV (15%) in HSE06-D3(BJ), 0.43 eV (19%) in rev-vdW-DF2, 0.49 eV (21%) in RPBE. Of 8 differences over 0.3 eV between those cases, r²SCAN+rVV10 had the right sign in 8, and was off by 0.63 eV (39%) on average. Most of the references rest on desorption peaks with an assumed prefactor, and are uncertain by about 15%. The largest misses, on diamond, are each for one mechanism. RPBE has no dispersion term, so can put a state that dispersion binds, as it does a large adsorbed molecule, far too high. The methods' agreement is therefore also counted without it. A value “on a cluster” is a hybrid's on the slab, corrected to the named method on a cluster that is cut from it, and so isn't independent of that hybrid's."], "members": [{"member": "Br* + H* → HBr(g), at the two atoms of one dimer (Ge–Br and Sn–H)", "note": "No saddle was found.", "r²SCAN+rVV10": 1.92, "HSE06-D3(BJ)": 1.94, "rev-vdW-DF2": 1.52, "RPBE": 1.2, "ωB97M-V on a cluster": 2.01}, {"member": "CH₃* + H* → CH₄(g), at the two atoms of one dimer (Ge–CH₃ and Sn–H)", "note": "Its own record lists a doubt.", "r²SCAN+rVV10": 2.05, "HSE06-D3(BJ)": 2.1, "rev-vdW-DF2": 1.77, "RPBE": 1.82, "ωB97M-V on a cluster": 2.35}, {"member": "Cl* + H* → HCl(g), at the two atoms of one dimer (Ge–Cl and Sn–H)", "r²SCAN+rVV10": 1.73, "HSE06-D3(BJ)": 1.71, "rev-vdW-DF2": 1.34, "RPBE": 1.34, "ωB97M-V on a cluster": 1.87}, {"member": "F* + H* → HF(g), at the two atoms of one dimer (Ge–F and Sn–H)", "r²SCAN+rVV10": 1.67, "HSE06-D3(BJ)": 1.76, "rev-vdW-DF2": 1.43, "RPBE": 1.53, "ωB97M-V on a cluster": 1.93}, {"member": "H* + Br* → HBr(g), at the two atoms of one dimer (Ge–H and Sn–Br)", "note": "No saddle was found.", "r²SCAN+rVV10": 2.17, "HSE06-D3(BJ)": 2.17, "rev-vdW-DF2": 1.74, "RPBE": 1.47, "ωB97M-V on a cluster": 2.24}, {"member": "H* + Cl* → HCl(g), at the two atoms of one dimer (Ge–H and Sn–Cl)", "r²SCAN+rVV10": 1.96, "HSE06-D3(BJ)": 1.91, "rev-vdW-DF2": 1.53, "RPBE": 1.47, "ωB97M-V on a cluster": 2.02}, {"member": "H* + H* → H₂(g), at the two atoms of one dimer (Ge–H and Sn–H)", "note": "Its own record lists a doubt.", "r²SCAN+rVV10": 1.81, "HSE06-D3(BJ)": 1.85, "rev-vdW-DF2": 1.54, "RPBE": 1.59, "ωB97M-V on a cluster": 2.08}, {"member": "I* + H* → HI(g), at the two atoms of one dimer (Ge–I and Sn–H)", "r²SCAN+rVV10": 2.06, "HSE06-D3(BJ)": 2.14, "rev-vdW-DF2": 1.65, "RPBE": 1.28, "ωB97M-V on a cluster": 2.18}], "agreement": {"margin": 0.03, "all methods but RPBE and ωB97M-V on a cluster": {"on_each_member's_sign": {"agree": 8, "disagree": 0}, "on_each_pair's_order": {"agree": 21, "disagree": 2, "too_close_to_tell": 5}}, "all methods": {"on_each_member's_sign": {"agree": 8, "disagree": 0}, "on_each_pair's_order": {"agree": 11, "disagree": 14, "too_close_to_tell": 3}}, "HSE06-D3(BJ) against r²SCAN+rVV10": {"on_each_member's_sign": {"agree": 8, "disagree": 0}, "on_each_pair's_order": {"agree": 24, "disagree": 1, "too_close_to_tell": 3}, "mean_difference": 0.0263, "mean_absolute_difference_as_percent_of_the_mean_size": 2.3, "mean_absolute_difference_in_changes_between_members_as_percent_of_their_mean_size": 27.9}, "rev-vdW-DF2 against r²SCAN+rVV10": {"on_each_member's_sign": {"agree": 8, "disagree": 0}, "on_each_pair's_order": {"agree": 22, "disagree": 1, "too_close_to_tell": 5}, "mean_difference": -0.356, "mean_absolute_difference_as_percent_of_the_mean_size": 18.5, "mean_absolute_difference_in_changes_between_members_as_percent_of_their_mean_size": 42.8}, "RPBE against r²SCAN+rVV10": {"on_each_member's_sign": {"agree": 8, "disagree": 0}, "on_each_pair's_order": {"agree": 13, "disagree": 13, "too_close_to_tell": 2}, "mean_difference": -0.459, "mean_absolute_difference_as_percent_of_the_mean_size": 23.9, "mean_absolute_difference_in_changes_between_members_as_percent_of_their_mean_size": 143.7}, "ωB97M-V on a cluster against r²SCAN+rVV10": {"on_each_member's_sign": {"agree": 8, "disagree": 0}, "on_each_pair's_order": {"agree": 22, "disagree": 4, "too_close_to_tell": 2}, "mean_difference": 0.164, "mean_absolute_difference_as_percent_of_the_mean_size": 8.5, "mean_absolute_difference_in_changes_between_members_as_percent_of_their_mean_size": 54.3}}}, {"quantity": "the reaction energy, in eV", "methods_and_checks": ["Plane-wave PAW DFT on slabs in the DFT code, with no zero-point terms. A learned potential proposed the structures, r²SCAN+rVV10 converged them, and any other method is a single point on those. This sort of step missed our check against measurements. Against 6 measured barriers to the desorption of H₂ from Si, Ge and diamond, and of HCl and HBr from Ge, with zero-point terms added and the lowest of our mechanisms for each, r²SCAN+rVV10 was off by 0.33 eV on average (15% of their mean size), and too high in 4. On the same structures the error was 0.34 eV (15%) in HSE06-D3(BJ), 0.43 eV (19%) in rev-vdW-DF2, 0.49 eV (21%) in RPBE. Of 8 differences over 0.3 eV between those cases, r²SCAN+rVV10 had the right sign in 8, and was off by 0.63 eV (39%) on average. Most of the references rest on desorption peaks with an assumed prefactor, and are uncertain by about 15%. The largest misses, on diamond, are each for one mechanism. RPBE has no dispersion term, so can put a state that dispersion binds, as it does a large adsorbed molecule, far too high. The methods' agreement is therefore also counted without it. A value “on a cluster” is a hybrid's on the slab, corrected to the named method on a cluster that is cut from it, and so isn't independent of that hybrid's."], "members": [{"member": "Br* + H* → HBr(g), at the two atoms of one dimer (Ge–Br and Sn–H)", "r²SCAN+rVV10": 1.92, "HSE06-D3(BJ)": 1.94, "rev-vdW-DF2": 1.52, "RPBE": 1.2, "ωB97M-V on a cluster": 2.01}, {"member": "CH₃* + H* → CH₄(g), at the two atoms of one dimer (Ge–CH₃ and Sn–H)", "note": "Its own record lists a doubt.", "r²SCAN+rVV10": 0.67, "HSE06-D3(BJ)": 0.68, "rev-vdW-DF2": 0.3, "RPBE": -0.01, "ωB97M-V on a cluster": 0.82}, {"member": "Cl* + H* → HCl(g), at the two atoms of one dimer (Ge–Cl and Sn–H)", "r²SCAN+rVV10": 1.73, "HSE06-D3(BJ)": 1.71, "rev-vdW-DF2": 1.34, "RPBE": 1.05, "ωB97M-V on a cluster": 1.81}, {"member": "F* + H* → HF(g), at the two atoms of one dimer (Ge–F and Sn–H)", "r²SCAN+rVV10": 1.4, "HSE06-D3(BJ)": 1.23, "rev-vdW-DF2": 1.0, "RPBE": 0.8, "ωB97M-V on a cluster": 1.43}, {"member": "H* + Br* → HBr(g), at the two atoms of one dimer (Ge–H and Sn–Br)", "r²SCAN+rVV10": 2.17, "HSE06-D3(BJ)": 2.17, "rev-vdW-DF2": 1.74, "RPBE": 1.47, "ωB97M-V on a cluster": 2.24}, {"member": "H* + Cl* → HCl(g), at the two atoms of one dimer (Ge–H and Sn–Cl)", "r²SCAN+rVV10": 1.96, "HSE06-D3(BJ)": 1.91, "rev-vdW-DF2": 1.53, "RPBE": 1.29, "ωB97M-V on a cluster": 2.02}, {"member": "H* + H* → H₂(g), at the two atoms of one dimer (Ge–H and Sn–H)", "note": "Its own record lists a doubt.", "r²SCAN+rVV10": 1.03, "HSE06-D3(BJ)": 1.04, "rev-vdW-DF2": 0.6, "RPBE": 0.49, "ωB97M-V on a cluster": 1.17}, {"member": "I* + H* → HI(g), at the two atoms of one dimer (Ge–I and Sn–H)", "r²SCAN+rVV10": 2.06, "HSE06-D3(BJ)": 2.14, "rev-vdW-DF2": 1.65, "RPBE": 1.28, "ωB97M-V on a cluster": 2.18}], "agreement": {"margin": 0.03, "all methods but RPBE and ωB97M-V on a cluster": {"on_each_member's_sign": {"agree": 8, "disagree": 0}, "on_each_pair's_order": {"agree": 26, "disagree": 0, "too_close_to_tell": 2}}, "all methods": {"on_each_member's_sign": {"agree": 7, "disagree": 0, "too_close_to_tell": 1}, "on_each_pair's_order": {"agree": 25, "disagree": 0, "too_close_to_tell": 3}}, "HSE06-D3(BJ) against r²SCAN+rVV10": {"on_each_member's_sign": {"agree": 8, "disagree": 0}, "on_each_pair's_order": {"agree": 26, "disagree": 0, "too_close_to_tell": 2}, "mean_difference": -0.015, "mean_absolute_difference_as_percent_of_the_mean_size": 2.8, "mean_absolute_difference_in_changes_between_members_as_percent_of_their_mean_size": 12.6}, "rev-vdW-DF2 against r²SCAN+rVV10": {"on_each_member's_sign": {"agree": 8, "disagree": 0}, "on_each_pair's_order": {"agree": 27, "disagree": 0, "too_close_to_tell": 1}, "mean_difference": -0.407, "mean_absolute_difference_as_percent_of_the_mean_size": 25.2, "mean_absolute_difference_in_changes_between_members_as_percent_of_their_mean_size": 4.1}, "RPBE against r²SCAN+rVV10": {"on_each_member's_sign": {"agree": 7, "disagree": 0, "too_close_to_tell": 1}, "on_each_pair's_order": {"agree": 27, "disagree": 0, "too_close_to_tell": 1}, "mean_difference": -0.671, "mean_absolute_difference_as_percent_of_the_mean_size": 41.5, "mean_absolute_difference_in_changes_between_members_as_percent_of_their_mean_size": 13.5}, "ωB97M-V on a cluster against r²SCAN+rVV10": {"on_each_member's_sign": {"agree": 8, "disagree": 0}, "on_each_pair's_order": {"agree": 27, "disagree": 0, "too_close_to_tell": 1}, "mean_difference": 0.0925, "mean_absolute_difference_as_percent_of_the_mean_size": 5.7, "mean_absolute_difference_in_changes_between_members_as_percent_of_their_mean_size": 8.0}}}]}